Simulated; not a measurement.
{"formula": "SrPO3F", "space_group": "P2_1/c", "property": "refractive index and optical absorption", "method": {"name": "r²SCAN by independent particles, moved to HSE06's gap, without excitons, local fields, phonons or spin–orbit coupling", "program": "dft", "known_error": "In our tests on 54 crystals with direct gaps over 1.2 eV, it missed the refractive index measured below the gap by 3% on average, while Abbe numbers were about a quarter too high, and absorption near the edge was often only half the measured."}, "notes": ["The onsets share the error of HSE06's gap. In our tests on 19 crystals other than halides to which it gave over 6 eV, HSE06 missed the measured gap, mostly an edge of absorption, by 0.65 eV on average, and was usually too narrow.", "The remaining notes are on the crystal's structure and ground state.", "The gap in r²SCAN is typically 20 to 30% too narrow, by our tests."], "structure": {"cell": {"a": 6.707, "b": 7.118, "c": 8.725, "beta": 128.27}, "sites": [["Sr", "4e", 0.165, 0.1376, 0.271], ["P", "4e", 0.284, 0.6452, 0.1799], ["O", "4e", 0.1154, 0.683, 0.6173], ["O", "4e", 0.1987, 0.0135, 0.741], ["O", "4e", 0.3529, 0.5994, 0.0494], ["F", "4e", 0.4416, 0.2043, 0.1224]], "relaxed_in": "r²SCAN", "starting_structure": "a calculated one from the Materials Cloud three-dimensional crystals database, as copied in the data set Massive Atomic Diversity"}, "values": {"refractive_index_at_long_wavelengths": 1.58, "electronic_permittivity": 2.51, "refractive_index_at_589_nm": 1.59, "refractive_index_at_589_nm_by_polarisation": {"at 57° from c": 1.57, "along b": 1.6, "at 18° from a": 1.61}, "birefringence_at_long_wavelengths": 0.041, "birefringence_at_589_nm": 0.043, "abbe_number": 84, "onset_of_direct_absorption_at_1_per_μm_eV": 8.3, "onset_above_band_gap_eV": 0.86, "onset_of_direct_absorption_at_10_per_μm_eV": 9.27, "direct_absorption_at_589_nm_per_μm": 0, "efficiency_of_an_ideal_solar_cell_0.5_μm_thick_by_direct_absorption_percent": 0.0}, "ground_state": {"method": "r²SCAN", "program": "dft", "energy_above_hull_meV_per_atom": 0, "magnetic_order": "none"}, "notes_on_the_results": {"notes": ["Every transition is moved up by 1.12 eV, which makes the least direct gap 7.56 eV, as in HSE06. The band gap in HSE06 is 7.43 eV, and without phonons nothing is absorbed between the two.", "The transition across r²SCAN's least direct gap, at Γ, is forbidden or nearly so: its Kane energy 2|p|²/m is under 0.01 eV. The first transition at that point whose mean Kane energy is 1 eV or more lies 0.87 eV higher.", "Direct absorption that is under 1 per μm, but can still matter in a thick piece, begins at the least direct gap of 7.56 eV.", "Some polarisation reaches 1 per μm at 8.23 eV, and at 8.45 eV all of them do, a spread of 0.21 eV.", "Up to 15 eV, the mean ε₂, smoothed, has peaks of 3.4 at 11.3 eV and 2.6 at 13.4 eV."]}, "run_times": {"this_property": ["HSE06 single point with band energies (24 atoms, 3×3×3 k-mesh, bands at 1 k-point): 65 s on 16 vCPUs (AMD EPYC).", "r²SCAN single point with independent-particle optics, 2 runs (24 atoms, 60 k-points): 30 s (1 k-point for the optics, 69 empty bands) and 6.5 min (96 empty bands) on 4 vCPUs (AMD EPYC).", "Together these used 45 vCPU-minutes."]}}